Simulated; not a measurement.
{"formula": "Eu3Ga8", "space_group": "Immm", "property": "Mössbauer parameters", "of": {"nucleus": "151Eu"}, "method": {"name": "r²SCAN", "program": "dft", "known_error": "In our tests its isomer shifts missed 26 measured ones by 1.3 mm/s on average, of a range of 14."}, "notes": ["The parameters are for atoms at rest. Velocities are for the γ ray of 21.54 keV. The coupling is eQVzz, for the ground level's tabulated quadrupole moment Q of +903 mb (Stone, IAEA, INDC(NDS)-0833, 2021). A site's number counts its element's sites in the structure's order.", "The isomer shift is against EuF₃, from the density at the nucleus by a straight line that is fitted to the measured shifts of 26 sites. It spreads the shifts of Eu(II) about half as widely again as they are measured. For Eu(III) it has held only in oxides and a fluoride. Beside Cl and Br, r²SCAN left that ion partly divalent, and its shift 4 mm/s too low. We haven't compared this nucleus's calculated couplings with measured ones.", "Spin–orbit coupling is left out, which can move the gradients at and beside Eu. In our tests it moved some heavy elements' by next to nothing, and Bi's in Bi₂Se₃ by over half.", "The gradients are those of the magnetic state, whose order, uneven filling of the orbitals or slight distortion can give a site a gradient or an asymmetry that the structure's symmetry forbids.", "In a metal, Eu that is really trivalent or of intermediate valence can come out too nearly divalent, with a shift that is several mm/s too low.", "Where the asymmetry is near 1, the signs and Vzz's axis say little.", "The remaining notes are on the crystal's structure and ground state.", "r²SCAN puts Eu's filled 4f levels too high, which narrows the gap of a compound of divalent Eu or closes it, and its volume can be 5% too small.", "r²SCAN can choose the wrong magnetic order in a metal."], "caution": "The crystal's structure or ground state is in some doubt; see the notes after the results.", "structure": {"cell": {"a": 4.295, "b": 4.416, "c": 25.427}, "sites": [["Eu", "2a", 0, 0, 0], ["Eu", "4j", 0.5, 0, 0.1479], ["Ga", "4i", 0, 0, 0.2494], ["Ga", "4i", 0, 0, 0.4514], ["Ga", "4j", 0.5, 0, 0.3074], ["Ga", "4j", 0.5, 0, 0.4049]], "relaxed_in": "r²SCAN", "starting_structure": "a measured one from the Crystallography Open Database"}, "values": {"sites": {"Eu1": {"isomer_shift_mm_per_s": -8.9, "quadrupole_coupling_mm_per_s": -2.18, "Vzz_1e21_V_per_m2": -1.73, "asymmetry": 0.94, "Vzz_axis": "along c"}, "Eu2": {"isomer_shift_mm_per_s": -9.9, "quadrupole_coupling_mm_per_s": -1.39, "Vzz_1e21_V_per_m2": -1.11, "asymmetry": 0.81, "Vzz_axis": "along a"}}, "mean_isomer_shift_mm_per_s": -9.5}, "ground_state": {"method": "r²SCAN", "program": "dft", "energy_above_hull_meV_per_atom": 0, "magnetic_order": "ferromagnetic", "kind_of_order_is_decided_in_this_method": false}, "notes_on_the_results": {"notes": ["No hyperfine field is given, since in our tests at Eu and Gd its contact part was 3 to 8 times the whole measured field.", "The remaining notes are on the crystal's structure and ground state.", "The magnetic order is undecided, since the lowest states are too close to rank with confidence."]}, "run_times": {"this_property": ["r²SCAN single point with electric field gradients, 2 runs (11 atoms, spin-polarised): 49 s (400 k-points) and 1.7 min (880 k-points) on 16 vCPUs (AMD EPYC)."]}}